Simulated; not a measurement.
{"formula": "CaZrSi2O7", "space_group": "C2", "property": "point defect", "of": {"defect": "Ca on Zr's site"}, "method": {"name": "r²SCAN supercell at one k-point, searched from several starting structures in PBEsol, relaxed in VASP, given its energies by single points in our DFT code, corrected for its size, and set against HSE06's band edges", "program": "VASP 6.6.1 for the supercells' structures, with our DFT code for their energies, our DFT code for the band edges and the permittivity, and pydefect 0.10.1 for the correction", "known_error": "This sort of defect wasn't checked systematically, but donors' levels deeper than 0.1 eV were 0.4 eV from measured ones on average, and anion vacancies' 0.6 eV, and localised holes were up to 0.8 eV too deep; formation energies were 0.5 eV off for Schottky and Frenkel pairs, nearly all in halides, and a like calculation of neutral oxygen vacancies was 0.8 eV off. All those tests but the oxygen vacancies' had VASP's energies for the supercells, and not our DFT code's. The cells weren't relaxed again in our DFT code, which would usually change the energies only slightly. A capture's relaxation and emission peak are more sensitive to that."}, "notes": ["Charges from +4 to −2 were calculated, in a supercell of 88 atoms whose images lie 10.5 Å apart. There, at one mean-value k-point, away from Γ, VASP relaxed 31 defect structures with PBEsol, and then, with r²SCAN, the best at each charge that the defect held. A relaxation stops, often at its first step in the second functional, once it is predicted to gain under 4 meV more in the first or 8 meV in the second, and that gain is counted. One that runs out of steps may have up to 50 meV left. The size correction (after Kumagai and Oba) uses a static permittivity of 8.8 to 15.3 by axis.", "This Ca has no valence electron left to give once the defect's charge is −2, so at +2 the further holes are on the host's atoms. Only the nearest neighbours are listed, so longer bonds may be left out. HSE06 often makes so wide a gap too narrow, by a few tenths of an eV or, in the widest, by over 2 eV, so levels may lie further from one edge or both than is given, and one just inside the true gap may be missed. The edges' error also passes into the formation energies of charged states, and of those with a shallow or localised carrier.", "The remaining notes are on the crystal's structure and ground state.", "The gap in r²SCAN is typically 20 to 30% too narrow, by our tests."], "caution": "Some of these results are doubtful; see the notes after them.", "values": {"host_band_gap_eV": 6.59, "stable_charges": null, "transition_levels": [{"charges": "0/-1", "above_valence_band_eV": null, "below_conduction_band_eV": null}, {"charges": "-1/-2", "above_valence_band_eV": 2.28, "below_conduction_band_eV": 4.32, "kind": "hole localised at the defect"}], "formation_energy_with_fermi_level_at_valence_band_top_eV": {"0": null, "-1": 5.17, "-2": 7.45}, "formation_energy_with_fermi_level_in_mid_gap_eV": 0.86, "growth_for_these_energies": {"favours_the_defect": "most", "chemical_potentials_from_elements_at_0_K_eV": {"Ca": -5.98, "Zr": -9.03}, "in_equilibrium_with": ["the phases into which the crystal would decompose, in its place", "O₂ gas at 1000 K and 1 bar", "solid CaSiO₃ from the Materials Project", "solid ZrSiO₄ from the Materials Project"]}, "opposite_growth": {"chemical_potentials_from_elements_at_0_K_eV": {"Ca": -2.44, "Zr": -1.94}, "in_equilibrium_with": ["the phases into which the crystal would decompose, in its place", "solid CaSiO₃ from the Materials Project", "solid ZrSiO₄ from the Materials Project", "solid ZrSi from the Materials Project"], "adds_to_formation_energy_eV": 3.54}, "unpaired_electrons": {"-1": 1, "-2": 0}, "capture_of_a_carrier": {"charge_before": -1, "captures": "electron", "zero_phonon_line_eV": 4.32, "relaxation_energy_eV": 1.35, "mean_phonon_energy_meV": 77, "huang_rhys_factor": 17.6, "classical_barrier_to_nonradiative_capture_eV": 1.64, "emission_peak_if_radiative_eV": 2.97, "emission_width_at_300_K_eV": 0.8}}, "structure": {"cell": {"a": 6.855, "b": 8.675, "c": 4.69, "beta": 101.52}, "sites": [["Ca", "2a", 0, 0, 0], ["Zr", "2a", 0, 0.6084, 0], ["Si", "4c", 0.2132, 0.2858, 0.4186], ["O", "2b", 0, 0.2338, 0.5], ["O", "4c", 0.1247, 0.7929, 0.2802], ["O", "4c", 0.1909, 0.4469, 0.2366], ["O", "4c", 0.235, 0.6464, 0.7872]], "relaxed_in": "r²SCAN", "starting_structure": "a measured one from the Crystallography Open Database"}, "ground_state": {"method": "r²SCAN", "program": "our DFT code", "energy_above_hull_meV_per_atom": 9, "magnetic_order": "none"}, "notes_on_the_results": {"notes": ["Aligned by the mean electrostatic potential, HSE06's valence-band top lies 0.82 eV below r²SCAN's, and its conduction-band bottom 0.42 eV above r²SCAN's, whose gap is 5.36 eV with the supercell's settings. Unless it is said below, a deep level stays put while those edges move, so its depth changes by that edge's shift.", "The formation energies and levels are from single points in our DFT code with r²SCAN, at the same k-point, on the structures that VASP relaxed: the perfect cell's and the defect's at charges of +4, +3, +2, 0, −1 and −2, and also as the trapped hole distorts it. The elements' energies are our DFT code's too, as the chemical potentials are. The structures, the spins, the orbitals that decide which states count and the relaxation that follows a capture are VASP's. So are r²SCAN's own gap and band edges above, and the energy by which the perfect crystal traps a carrier, which therefore compares only roughly with the energies here. Any other structure's energy is VASP's, plus the two codes' difference at the nearest of those charges.", "At the level (−1/−2) the hole is localised on a single O (one with 2 Ca and 1 Si neighbours). Its energy is taken from the orbital that it empties, in the distorted cell with that orbital filled, since r²SCAN would spread it out, and moves with the valence-band top from r²SCAN to HSE06.", "At a charge of −2, it has 6 O at 2.27 to 2.32 Å, where Zr had 6 O at 2.08 to 2.14 Å. At a charge of +2, it has 6 O at 2.13 to 2.56 Å, where Zr had 6 O at 2.08 to 2.14 Å, and lies 0.4 Å off the site, and one O atom has moved 2.3 Å off its site, and two O have formed a bond of 1.45 Å. At a charge of +3, with one unpaired electron and 71% of the atoms' spin on two O, it has 6 O at 2.12 to 2.56 Å, where Zr had 6 O at 2.08 to 2.14 Å, and lies 0.4 Å off the site, and one O atom has moved 2.4 Å off its site, and two O have formed a bond of 1.46 Å. At a charge of −1 the defect has the localised hole. 79% of its orbital is on one O, with 8% on another O nearby. The first O's bond to Si, of 1.57 Å, lengthens by 0.09 Å, and its 2 bonds to Ca, of 2.19 to 2.32 Å, lengthen by between 0.11 and 0.20 Å.", "These energies put the crystal 9 meV per atom above its competing phases of other formulas, which is within the functional's error, so it is taken as level with them, which narrows the chemical potentials' range or fixes them.", "At a charge of −1 the defect can capture an electron from the conduction-band bottom, which frees 4.32 eV. The atoms then move, by 2.3 amu^½ Å in mass-weighted distance, and give 1.35 eV to phonons, so the emission peaks at 2.97 eV. Of that relaxation, 0.37 eV is the correction for the cell's size, mostly for the ions' polarisation beyond it. The motion and its forces are only those within the cell. By the forces that set off that motion, the phonons' mean energy is 77 meV, and so the Huang–Rhys factor is 18. That makes the band 0.76 eV wide at half its height in the cold, and 0.80 eV at 300 K. The two states' parabolas cross 1.6 eV up, which is the classical barrier to capture without light. Any error in HSE06's gap passes into these energies. Stiff modes rule the phonons' mean energy, so the Huang–Rhys factor is a lower bound. The electron is taken from its band's edge, though by this method it first traps itself in this crystal, by 0.90 eV, which would lower the zero-phonon line by as much. In our tests in GaN, this method's emission peaks were 0.15 to 0.9 eV too low.", "These further numbers aren't settled. States at a charge of +1 and 0 aren't counted, since this method can't put a further, loosely held hole on the same footing as the trapped first one. If they are counted, then by r²SCAN's own states, at +4, +3, +2, +1, 0, −1 and −2, without the trapped one, (+2/+1) lies 0.71 eV above the valence-band top, (+1/0) lies 1.03 eV above the valence-band top and (0/−1) lies 1.22 eV above the valence-band top.", "By this method a hole also traps itself in the perfect crystal, by 0.98 eV, so no more than the rest of its depth binds it to the defect. Whether a charge more positive than 0 is stable isn't known, since that turns on an energy that this method can't give.", "These numbers aren't settled, and are only for information. The charges that came out stable are +3, +2, −1 and −2.", "O₂ is taken as no richer than at 1000 K and 1 bar, and all else is at 0 K. With the Fermi level less than 2.87 eV below the conduction-band bottom its energy is below zero, so it would form until it had pushed the Fermi level back.", "At one or more charges, the potentials at the distant atoms, on which the correction for the supercell's size is aligned, disagree among themselves. So that correction is unusually uncertain there, and the values that it's likeliest to spoil aren't given."]}, "run_times": {"this_property": ["Our DFT code, r²SCAN single point, 10 runs: from 9 s (11 atoms, 75 k-points) to 2.6 min (88 atoms, 1 k-point, spin-polarised, charged cell) on 4 vCPUs, summing to 12 min.", "Our DFT code, HSE06 single point with band energies (11 atoms, 36 k-points, bands at 3 k-points): 34 s on 16 vCPUs (AMD EPYC).", "Our DFT code, r²SCAN single point with band energies, 2 runs (11 atoms, 144 k-points): 11 s (bands at 4 k-points) and 20 s (bands at 18 k-points) on 4 vCPUs.", "Our DFT code, r²SCAN DFPT Γ-point phonons, permittivity and Born charges with their ground state (11 atoms, 75 k-points, further k-points of its own for the field's response): 24 s on 16 vCPUs (AMD EPYC).", "pydefect, finite-size charge corrections, 41 runs: 2 to 4 s each on 4 vCPUs (AMD EPYC), summing to 1.7 min.", "Its runs, timed or not, include those on the perfect crystal, and any on an element, but not those behind its hull of competing phases."]}}